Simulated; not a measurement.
{"formula": "Mg2Rh2Zn", "space_group": "P4/mbm", "property": "relaxed structure and formation energy", "method": {"name": "r²SCAN", "program": "dft", "known_error": "On alloys and other crystals with few anions or none in our tests, it missed measured formation enthalpies by 0.05 eV per atom and volumes by 1.5% on average. Its competing phases and elements may have used any of our builds. Put on one zero, their energies agreed within 0.13 meV per atom in nine of ten, but about one magnetic run in fifty ended in another state."}, "notes": ["A learned potential took the relaxation's first steps, and DFT finished it. No distortion of lower symmetry was looked for, except any that an order of spins or orbitals brings, so the crystal may be unstable against one.", "The hull is built from a list of measured and predicted phases of these elements, in the same method. Most of those were relaxed by a learned potential and then loosely by DFT, which in a few left the potential's cell as it was.", "In our tests the cohesive energies of 22 transition metals missed by 0.4 eV per atom on average, and a compound carries its elements' errors in proportion.", "The states at the Fermi level are averaged over about 0.1 eV.", "The formation energy is relative to hcp Mg, fcc Rh and hcp Zn.", "Our list of phases has no other structure of this formula, so none was compared."], "structure": {"cell": {"a": 6.486, "c": 3.812}, "sites": [["Mg", "4g", 0.1623, 0.6623, 0], ["Rh", "4h", 0.3577, 0.8577, 0.5], ["Zn", "2b", 0, 0, 0.5]], "relaxed_in": "r²SCAN", "before_relaxation": {"source": "a calculated one from the Open Quantum Materials Database", "space_group": "P4/mbm", "cell": {"a": 6.599, "c": 3.764}, "sites": [["Mg", "4g", 0.1606, 0.6606, 0], ["Rh", "4h", 0.3572, 0.8572, 0.5], ["Zn", "2b", 0, 0, 0.5]]}}, "values": {"formation_energy_eV_per_atom": -0.44, "energy_above_hull_meV_per_atom": 27, "cohesive_energy_eV_per_atom": 3.59, "band_gap_eV": 0.0, "states_at_fermi_level_per_eV_per_atom": 0.37, "unenhanced_sommerfeld_coefficient_mJ_per_K2_per_mol_of_atoms": 0.88, "density_g_per_cm3": 6.62, "volume_Å3_per_atom": 16.04, "magnetic_order": "none", "dimensions_of_bonding": 3, "is_polar": false, "nearest_neighbours_Å": {"Rh–Zn": 2.5, "Mg–Rh": 2.62}, "neighbours": {"Mg": "6 Rh (2 at 2.62 and 4 at 2.75 Å), 1 Mg at 2.98 Å and 4 Zn at 3.09 Å", "Rh": "2 Zn at 2.50 Å, 1 Rh at 2.61 Å and 6 Mg (2 at 2.62 and 4 at 2.75 Å)", "Zn": "4 Rh at 2.50 Å and 8 Mg at 3.09 Å [distorted cuboctahedron]"}, "shortest_distances_of_other_pairs_Å": {"Zn–Zn": 3.81}, "lowest_mixture_of_other_formulas": [{"formula": "Mg6Rh5Zn", "space_group": "Immm", "share_of_atoms": 0.72, "formation_energy_eV_per_atom": -0.474, "structure_is_from": "Alexandria"}, {"formula": "MgRh3Zn4", "space_group": "P4/mmm", "share_of_atoms": 0.256, "formation_energy_eV_per_atom": -0.454, "structure_is_from": "Alexandria"}, {"formula": "Mg2RhZn3", "space_group": "R-3m", "share_of_atoms": 0.024, "formation_energy_eV_per_atom": -0.399, "structure_is_from": "Alexandria"}], "energy_above_that_mixture_meV_per_atom": 27}, "notes_on_the_results": {"notes": ["No lower state came from starting with parallel spins. The first, coarse run had moments, which died in the relaxation."]}, "run_times": {"relaxation_and_ground_state": ["The learned potential PET-MAD, first guess at the structure, which DFT may not use (10 atoms): 10 s on 4 vCPUs (AMD EPYC).", "r²SCAN single point, 5 runs (10 atoms): from 8 s (192 k-points, light settings) to 13 s (576 k-points) on 4 vCPUs (AMD EPYC), summing to 54 s.", "r²SCAN relaxation, 2 runs (10 atoms, 224 k-points, spin-polarised, 6 steps): 12 to 13 s each on 16 vCPUs (AMD EPYC).", "r²SCAN single point with band energies (10 atoms, 252 k-points, bands at 148 k-points): 9 s on 16 vCPUs (AMD EPYC).", "Together these used 13 vCPU-minutes."]}}